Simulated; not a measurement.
{"formula": "TaN", "space_group": "P-62m", "property": "relaxed structure and formation energy", "method": {"name": "r²SCAN", "program": "dft", "known_error": "On compounds other than oxides and halides in our tests, it missed measured formation enthalpies by 0.06 eV per atom and volumes by 1.6% on average."}, "notes": ["A learned potential took the relaxation's first steps, and DFT finished it. No distortion of lower symmetry was looked for, except any that an order of spins or orbitals brings, so the crystal may be unstable against one.", "The values with spin–orbit coupling rest on a further run, with no atom moved. All the others leave it out.", "The hull is built from a list of measured and predicted phases of these elements, in the same method. Most of those were relaxed by a learned potential and then loosely by DFT, which in a few left the potential's cell as it was.", "In our tests the cohesive energies of 22 transition metals missed by 0.4 eV per atom on average, and a compound carries its elements' errors in proportion.", "The states at the Fermi level are averaged over about 0.1 eV.", "A label such as Ta1 counts that element's sites, in the structure's order.", "The formation energy is relative to bcc Ta and N₂ molecules."], "structure": {"cell": {"a": 5.2, "c": 2.91}, "sites": [["Ta", "1a", 0, 0, 0], ["Ta", "2d", "1/3", "2/3", 0.5], ["N", "3f", 0.3925, 0, 0]], "relaxed_in": "r²SCAN", "before_relaxation": {"source": "a measured one from the Crystallography Open Database", "space_group": "P-62m", "cell": {"a": 5.196, "c": 2.911}, "sites": [["Ta", "1a", 0, 0, 0], ["Ta", "2d", "1/3", "2/3", 0.5], ["N", "3f", 0.3928, 0, 0]]}}, "values": {"formation_energy_eV_per_atom": -1.359, "energy_above_hull_meV_per_atom": 0, "cohesive_energy_eV_per_atom": 7.73, "band_gap_eV": 0.0, "states_at_fermi_level_per_eV_per_atom": 0.08, "unenhanced_sommerfeld_coefficient_mJ_per_K2_per_mol_of_atoms": 0.19, "density_g_per_cm3": 14.25, "volume_Å3_per_atom": 11.36, "magnetic_order": "none", "formation_energy_with_spin_orbit_eV_per_atom": -1.35, "band_gap_with_spin_orbit_eV": 0.0, "states_at_fermi_level_with_spin_orbit_per_eV_per_atom": 0.08, "dimensions_of_bonding": 3, "is_polar": false, "nearest_neighbours_Å": {"Ta–N": 2.04}, "neighbours": {"Ta1": "3 N at 2.04 Å and 14 Ta (2 at 2.91 and 12 at 3.34 Å)", "Ta2": "6 N at 2.16 Å and 11 Ta (2 at 2.91, 3 at 3.00 and 6 at 3.34 Å) [TaN₆ trigonal prism]", "N": "5 Ta (1 at 2.04 and 4 at 2.16 Å)"}, "lowest_mixture_of_other_formulas": [{"formula": "Ta5N6", "space_group": "P6_3/mcm", "share_of_atoms": 0.786, "formation_energy_eV_per_atom": -1.309, "structure_is_from": "the Materials Project"}, {"formula": "Ta2N", "space_group": "P-31m", "share_of_atoms": 0.214, "formation_energy_eV_per_atom": -1.035, "structure_is_from": "the Materials Project"}], "energy_above_that_mixture_meV_per_atom": -108}, "measured": ["Measured at an unlisted temperature: a = 5.196 Å and c = 2.911 Å (Christensen and Lebech, Acta Crystallographica B 34, 261, 1978; COD 2106407). The relaxed volume is 0.1% larger. In the measured cell, the relaxed fractional coordinates put every atom within 0.01 Å of its measured place.", "The measured bulk modulus is 288 GPa, from compressibility measurements (quoted by Friedrich et al., Materials, 2011).", "Measured: band gap 0 eV (ε, hexagonal, a metal, no gap).", "Measured: cohesive energy 7.8 eV per atom (hexagonal, atomization enthalpy at 298 K, thermochemical cycle).", "Measured: density 14.36 g/cm³ (hexagonal, theoretical (X-ray) density).", "Measured: density 13800 kg/m³ (ε, hexagonal).", "Measured: density 14.36 g/cm³ (hexagonal, theoretical density).", "Measured on TaN (phase not stated): formation enthalpy -1.307 eV/atom (298 K).", "Measured on TaN (hexagonal): formation enthalpy -251 kJ/mol (298 K).", "Measured on TaN (phase not stated): formation enthalpy -58.2 kcal/mol (298 K).", "Measured: volume 11.34 Å³/atom (diffraction)."], "notes_on_the_results": {"notes": ["Another structure of this formula, a measured one (COD 1538016) in space group P-6m2, lies 22 meV per atom above the crystal.", "The relaxed crystal is itself among the listed phases, one from the Materials Project, and the Materials Project or the COD lists a sample in its space group.", "No lower state came from starting with parallel spins."]}, "run_times": {"relaxation_and_ground_state": ["r²SCAN single point, 5 runs (6 atoms): from 3 s (588 k-points, light settings) to 12 s (588 k-points, spin-polarised, light settings) on 4 vCPUs (AMD EPYC), summing to 35 s.", "r²SCAN relaxation (6 atoms, 637 k-points, 7 steps): 39 s on 4 vCPUs (AMD EPYC).", "r²SCAN single point with band energies (6 atoms, 896 k-points, bands at 272 k-points): 16 s on 4 vCPUs (AMD EPYC).", "r²SCAN single point with density of states (6 atoms, 360 k-points, 2,880-point k-mesh for the density of states): 8 s on 4 vCPUs (AMD EPYC).", "r²SCAN+SOC single point with density of states (6 atoms, 360 k-points, 2,880-point k-mesh for the density of states): 16 s on 16 vCPUs (AMD EPYC).", "Together these used 11 vCPU-minutes."]}}